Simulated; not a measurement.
{"formula": "FeP", "space_group": "Pnma", "property": "phonon-limited electrical resistivity", "method": {"name": "An attempt at harmonic phonons and their coupling to each spin's electrons by linear response in PBEsol, without spin–orbit coupling, and then at the Boltzmann equation with the spins held as they came out, whose result our own script scales to the converged plasma energies", "program": "dft"}, "notes": ["Magnons and disorder of the spins are left out. They add to the resistivity and mix the two spins' currents, the more so the nearer the ordering temperature is, which isn't calculated here.", "These numbers are for spins that are held in order, which can itself make directions differ. If the real crystal orders only below 300 K, or not at all, then at 300 K its current isn't polarised, and any disordered moments may scatter more than the phonons do.", "It's in PBEsol since we don't run r²SCAN's linear response on magnets.", "The remaining notes are on the crystal's structure and ground state.", "r²SCAN can give a metal moments that are too large, or that the real one lacks, and can choose the wrong order."], "caution": "Some of these results are doubtful; see the notes after them.", "structure": {"cell": {"a": 5.164, "b": 3.058, "c": 5.742}, "sites": [["Fe", "4c", 0.0002, 0.25, 0.2022], ["P", "4c", 0.1924, 0.25, 0.5681]], "relaxed_in": "r²SCAN", "starting_structure": "a calculated one from the Materials Project"}, "values": {"resistivity_300K_microohm_cm": null}, "measured": ["The measured Néel temperature is 120 K, from a kink in the resistivity, on a single crystal (Campbell et al., arXiv:2009.05984, 2020)."], "ground_state": {"method": "r²SCAN", "program": "dft", "energy_above_hull_meV_per_atom": 0, "magnetic_order": "antiferromagnetic"}, "notes_on_the_results": {"notes": ["No value is given. PBEsol loses or turns 52% of its moments, so the response would be of another state than the ground state's. Either state may be the real one.", "The run's numbers follow all the same. They may be far off.", "The DFT code relaxed the crystal again in PBEsol, starting from the ground state's magnetic order, where its volume is 3.5% smaller. The moments within its atoms' spheres are 52% below the ground state's. Linear response gave its harmonic phonons and their coupling to each spin's electrons, on a mesh that stands for a supercell 11 Å wide.", "With the spins held as they came out, the Boltzmann equation gives a perfect crystal 131 μΩ cm from phonons at 300 K, as the inverse of its mean conductivity. It is 207 along a, 146 along b and 88.5 along c. The mean free path, weighted by the current, is 3.98 nm.", "Carriers, in PBEsol: those of each spin have a plasma energy of 1.15 eV and 0.11 states per eV per atom, with λ = 0.29 and λ_tr = 0.34. λ_tr counts each collision by how much it turns the current.", "The two spins conduct alike along every direction, so the current isn't polarised.", "By Drude's formula, the resistivity is scaled from the plasma energies on the Fermi surface's mesh to the converged ones. On half as many points along each axis of that mesh, it differs by up to 7%. For any spin that carries much of the current, the full mesh's density of states is within 3% of the converged one. The phonons' own mesh wasn't refined. At q = (0, 0, 0.5), q = (0, 0.5, 0.5), q = (0.5, 0, 0.5) and q = (0.5, 0.5, 0.5) in the reciprocal axes of the cell that is given, where a distortion would double the primitive cell, the phonons are merely interpolated, so an instability there could be missed."], "on_the_method": {"known_error": "It leaves out magnons and disorder of the spins, and in our tests it gave 0.24 to 0.79 times the measured resistivities of seven magnets that are ordered at 300 K, and Fe's current a polarisation of 21%, against 77% measured in a film (arXiv:2412.20531). Those runs had passed the checks that this one failed."}}, "run_times": {"this_property": ["PBEsol single point, 2 runs (8 atoms, spin-polarised): 8 s (108 k-points) and 22 s (1,008 k-points) on 4 vCPUs (AMD EPYC).", "PBEsol relaxation (8 atoms, 450 k-points, spin-polarised, 7 steps): 11 s on 16 vCPUs (AMD EPYC).", "PBEsol DFPT electron–phonon coupling with its ground state and Boltzmann resistivity (8 atoms, 432 k-points, 16-point q-mesh, 8,192-point fine k- and q-mesh, spin-polarised): 24 min on 60 vCPUs (Intel Xeon).", "Together these used 25 vCPU-hours."]}}